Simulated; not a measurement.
{"formula": "NaLiSe", "space_group": "Pnma", "property": "Bader charges", "method": {"name": "r²SCAN, with Bader's analysis of the density", "program": "our DFT code", "known_error": "In our tests on over 100 crystals, our DFT code's and VASP's mean charges of an element differed by 0.01 e in the median, and by about 0.3 e at most, in perchlorates, where our DFT code's match a calculation with all the electrons."}, "notes": ["A Bader charge is not an oxidation state: in a salt it's usually smaller, and in an alloy it also counts how the atoms share the space.", "Our own script averages the atoms' charges, and gives any maximum of the density on a bond between two like atoms of a non-metal or metalloid to those atoms.", "The remaining notes are on the crystal's structure and ground state.", "The gap in r²SCAN is typically 20 to 30% too narrow, by our tests."], "values": {"mean_charges_e": {"Na": 0.84, "Li": 0.87, "Se": -1.71}, "mean_basin_volumes_Å3": {"Na": 9.7, "Li": 3.8, "Se": 45.0}}, "structure": {"cell": {"a": 7.143, "b": 4.241, "c": 7.718}, "sites": [["Na", "4c", 0.0149, 0.25, 0.1833], ["Li", "4c", 0.1428, 0.25, 0.5715], ["Se", "4c", 0.2777, 0.25, 0.8926]], "relaxed_in": "r²SCAN", "starting_structure": "a calculated one from the Materials Project"}, "ground_state": {"method": "r²SCAN", "program": "our DFT code", "energy_above_hull_meV_per_atom": 0, "magnetic_order": "none"}, "run_times": {"this_property": ["Our DFT code, r²SCAN single point with Bader charges (12 atoms, 168 k-points): 17 s on 4 vCPUs (AMD EPYC)."]}}